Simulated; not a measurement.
{"formula": "Sr2Ca(BO3)2", "space_group": "C2/m", "property": "surface energy and band edges", "of": {"face": "(0 0 1)", "termination": "Sr, with 2 O at 0.10 Å beneath it as cut"}, "method": {"name": "r²SCAN on a slab, with HSE06 for the band edges that are marked so", "program": "dft", "known_error": "In our tests on ten faces, ionisation energies were on average 0.4 eV off in HSE06 and 0.8 in r²SCAN, and up to 1.1 and 1.7 too low (MgO), and seven faces' affinities 0.3 and 0.4 eV off on average, and up to 0.9 and 1.2; the surface energy is untested."}, "notes": ["The band edges are the crystal's own, and leave out the face's states in the gap.", "The cut breaks 16.3 Sr–O (2.63 Å) bonds per nm², for the two new faces together.", "The slab is bare and stoichiometric. A learned potential (PET-OMat) chose its cut and starting positions, from which r²SCAN relaxed it, with its middle held. A reconstruction may have been missed.", "The remaining notes are on the crystal's structure and ground state.", "The gap in r²SCAN is typically 20 to 30% too narrow, by our tests."], "values": {"surface_energy_J_per_m2": 0.61, "ionisation_energy_eV": 4.77, "electron_affinity_eV": 0.19, "ionisation_energy_hse06_eV": 5.59, "electron_affinity_hse06_eV": -0.09, "filled_surface_states_above_valence_top_eV": 0.21, "tensile_surface_stress_averaged_over_directions_N_per_m": 0.0, "outer_atoms_move_out_from_slab_middle_A": {"Sr": -0.15}}, "structure": {"cell": {"a": 9.281, "b": 5.287, "c": 6.437, "beta": 119.08}, "sites": [["Sr", "4i", 0.2048, 0, 0.6831], ["Ca", "2a", 0, 0, 0], ["B", "4i", 0.4513, 0, 0.2524], ["O", "4i", 0.2827, 0, 0.1508], ["O", "8j", 0.0387, 0.2752, 0.2984]], "relaxed_in": "r²SCAN", "starting_structure": "a calculated one, made by putting other elements into a structure from the Materials Project or the Crystallography Open Database and relaxing it with the learned potential PET-OMat", "slab": {"atoms": 33, "thickness_A": 16.9, "surface_cell": {"a": 5.29, "b": 5.34, "gamma": 119.7}}}, "ground_state": {"method": "r²SCAN", "program": "dft", "energy_above_hull_meV_per_atom": 4, "magnetic_order": "none"}, "run_times": {"this_property": ["The learned potential PET-OMat, first guess at the structure, which DFT may not use (11 atoms): 12 s on 4 vCPUs (Intel Xeon).", "The learned potential PET-OMat, screening and relaxations of candidate slabs, 3 runs (at most 128 atoms): from 42 s (1 face) to 5.5 min (12 faces) on 16 vCPUs, summing to 9.9 min.", "r²SCAN relaxation in a fixed cell, 2 runs (cell with vacuum): 22 s (22 atoms, 16 k-points, 6 steps) and 57 s (44 atoms, 6 k-points, 7 steps) on 4 vCPUs (Intel Xeon).", "r²SCAN relaxation in a fixed cell, 6 runs (cell with vacuum): from 15 s (55 atoms, 16 k-points, 6 steps) to 40 s (66 atoms, 6 k-points, 6 steps) on 16 vCPUs, summing to 2.5 min.", "r²SCAN single point, 10 runs: from 6 s (11 atoms, 80 k-points) to 56 s (33 atoms, 16 k-points, cell with vacuum) on 4 vCPUs, summing to 5.0 min.", "r²SCAN single point, 5 runs (cell with vacuum): from 7 s (44 atoms, 6 k-points) to 37 s (55 atoms, 16 k-points) on 16 vCPUs, summing to 96 s.", "r²SCAN single point with band energies, 4 runs (cell with vacuum): from 22 s to 2.3 min (both of those: 55 atoms, 16 k-points, bands at 26 k-points) on 16 vCPUs, summing to 3.7 min.", "r²SCAN single point with band energies, 2 runs (11 atoms, bands at 1 k-point): 7 s (36 k-points) and 9 s (60 k-points) on 4 vCPUs (Intel Xeon).", "HSE06 single point with band energies (11 atoms, 36 k-points, bands at 2 k-points): 4 s on 16 vCPUs (AMD EPYC).", "HSE06 single point, 4 runs (cell with vacuum): from 9 s (22 atoms, 9 k-points) to 1.8 min (44 atoms, 6 k-points) on 16 vCPUs, summing to 3.2 min.", "Together these used 6.0 vCPU-hours.", "These runs were for 4 cuts of its faces together."]}}